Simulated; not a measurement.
{"formula": "Ba6Ag5Au", "space_group": "Cmmm", "property": "Mössbauer parameters", "of": {"nucleus": "197Au"}, "method": {"name": "r²SCAN", "program": "dft", "known_error": "Those of linear gold(I) were 11 to 38% too small, and those of square-planar gold(III) up to 1.9 mm/s off, most of all where the measured one is near zero."}, "notes": ["Spin–orbit coupling is left out, which can move the gradients at and beside Au. In our tests it moved some heavy elements' by next to nothing, and Bi's in Bi₂Se₃ by over half.", "The line was fitted to shifts from −1.47 to +2.45 mm/s, so one outside that range may be further off."], "structure": {"cell": {"a": 5.739, "b": 17.273, "c": 8.118}, "sites": [["Ba", "4k", 0, 0, 0.2566], ["Ba", "8n", 0, 0.3363, 0.2518], ["Ag", "2b", 0.5, 0, 0], ["Ag", "4i", 0, 0.1664, 0], ["Ag", "4j", 0, 0.1716, 0.5], ["Au", "2c", 0.5, 0, 0.5]], "relaxed_in": "r²SCAN", "starting_structure": "a calculated one from the Alexandria database"}, "values": {"sites": {"Au": {"isomer_shift_mm_per_s": null, "quadrupole_splitting_mm_per_s": 0.14, "Vzz_1e21_V_per_m2": 1.21, "asymmetry": 0.66, "Vzz_axis": "along b"}}}, "ground_state": {"method": "r²SCAN", "program": "dft", "energy_above_hull_meV_per_atom": 37, "magnetic_order": "none"}, "notes_on_the_results": {"notes": ["The parameters are for atoms at rest. Velocities are for the γ ray of 77.3 keV. The splitting has the sign of eQVzz, for the ground level's tabulated quadrupole moment Q of +547 mb (Stone, IAEA, INDC(NDS)-0833, 2021).", "At Au the isomer shift comes out as +6.99 mm/s.", "At Au, a coarser mesh of k-points changes the quadrupole splitting by 0.02 mm/s.", "By Löwdin's projections in the DFT code, Au's d orbitals hold 9.72 electrons, and dxy + dx²−y² − (dxz + dyz)/2 − dz² is 0.00, with z along the axis of Vzz. These counts move charge from anions to cations, so they compare only between sites with like neighbours, and to about 0.03 electron. A positive imbalance makes Vzz more positive, but uneven p orbitals, which aren't counted, often outweigh it.", "The isomer shift is against a source in Pt, from the density at the nucleus by a straight line that is fitted to the measured shifts of 12 sites. It misses those by nearly a fifth of their range, so the shift isn't given as a value."]}, "run_times": {"this_property": ["r²SCAN single point with electric field gradients (12 atoms, 480 k-points): 3.4 min on 4 vCPUs (Intel Xeon).", "r²SCAN single point with electric field gradients on a coarser k-mesh as a check (12 atoms, 216 k-points): 40 s on 4 vCPUs (Intel Xeon).", "r²SCAN single point (12 atoms, 216 k-points): 22 s on 16 vCPUs (AMD EPYC).", "Together these used 22 vCPU-minutes."]}}